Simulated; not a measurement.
{"formula": "Ta3Rh", "space_group": "P4/mmm", "property": "optical response and colour of a metal", "method": {"name": "r²SCAN", "program": "dft", "known_error": "In our tests on 21 metals, its reflectance near 633 nm missed the measured one by 4 percentage points in the median, but by 19 to 28 in copper, TiN and AuAl₂, and in an earlier test by 38 in VN."}, "notes": ["The spectrum is that of independent particles, without local fields or spin–orbit coupling. The free electrons' damping isn't calculated, but taken as 0.1 eV. The transitions between bands are smeared by 0.1 eV, and their lifetimes, which would smooth peaks and dips, are left out.", "A reflectance is a flat surface's at normal incidence, and the colour is that of its mirror reflection in daylight. They and ε are means over polarisations. The film is free-standing and has that mean ε, and the sunlight is AM1.5G. The sphere is far smaller than the wavelength, and a value for a range is a mean over photon energy.", "The lowest plasmon is taken as the first energy at which ε₁ rises through zero with an ε₂ under 2, or under 5 if that zero is sharp. The strongest peak of energy loss can lie far higher. Over 8 eV ε₁ often grazes zero, so the plasmon can be many eV wide, and another zero could have counted. Its energy hasn't been tested against measurement."], "caution": "The crystal's structure or ground state is in some doubt; see the notes after the results.", "values": {"unscreened_plasma_energy_of_free_electrons_eV": 5.68, "least_unscreened_plasma_energy_over_polarisations_eV": 4.84, "polarisation_of_plasmon_and_onset": "across c", "lowest_plasmon_eV": 22.11, "interband_onset_eV": null, "reflectance_percent": {"450 nm": 53, "550 nm": 62, "633 nm": 63, "650 nm": 64}, "permittivity_at_633_nm": {"ε1": -7.0, "ε2": 25}, "interband_ε2": {"0.5 eV": 77, "0.75 eV": 65, "1 eV": 46, "1.25 eV": 42, "1.5 eV": 37, "2 eV": 24, "3 eV": 14, "5 eV": 12}, "plasmonic_quality_−ε1/ε2_at_633_nm": 0.29, "colour_CIELAB": {"L*": 82, "a*": -1, "b*": 7, "C*": 7}, "sunlight_absorbed_by_an_opaque_piece_percent": 34, "daylight_through_a_10_nm_film_percent": 19, "width_of_hyperbolic_range_eV": 0.0, "absorption_of_a_small_sphere_in_water_um2_per_um3": {"400 to 700 nm": 14, "700 to 1350 nm": 3.5}, "mean_interband_ε2_from_800_to_2500_nm": 53}, "structure": {"cell": {"a": 3.245, "c": 6.416}, "sites": [["Ta", "1a", 0, 0, 0], ["Ta", "2h", 0.5, 0.5, 0.2545], ["Rh", "1b", 0, 0, 0.5]], "relaxed_in": "r²SCAN", "starting_structure": "a calculated one from the Alexandria database"}, "ground_state": {"method": "r²SCAN", "program": "dft", "energy_above_hull_meV_per_atom": 75, "magnetic_order": "none"}, "notes_on_the_results": {"notes": ["The free electrons' plasma energy is 5.68 eV (6.1 across c and 4.8 along c). The plasmon is given for light polarised across c, where the crystal conducts best. That polarisation's ε₁ first rises through zero at 3.15 eV, but with an ε₂ of 13 that is too damped to count as a plasmon. The lowest zero that is sharp, or has little loss, is the plasmon at 22.11 eV.", "For light polarised across c, the ε₂ of the transitions between bands is already over 1 at 0.3 eV, the lowest energy that is looked at, so no onset is given. A clear window, in which it stays under 1 just above the plasmon, is looked for only where the plasmon lies under 5 eV.", "At 633 nm, depending on the polarisation, it reflects 64% across c and 60% along c, a contrast of 4 points.", "The absorption of a small sphere of it in water has no strong, clear peak between 0.5 and 5 eV, but rises to 44 μm² per μm³ by 5 eV. The sphere's plasmon needs ε₁ near −3.5 and a small ε₂.", "From 2.79 eV to 3.15 eV, ε₁ is negative for one polarisation and positive for another, and that is the widest of several such stretches. But to count as hyperbolic it has to be larger in size than ε₂ in both, and no such range is 0.05 eV wide. Within that stretch it comes nearest at 3.04 eV, where ε is −2.2 + 13i across c and 2.5 + 16i along c.", "The remaining notes are on the crystal's structure and ground state.", "The crystal lies 75 meV per atom above another structure of this formula, one built by analogy with a form of Nb₃Rh, in space group Pm-3n."]}, "run_times": {"this_property": ["r²SCAN single point with independent-particle optics (4 atoms, 968 k-points, 484-point k-mesh for the optics, 71 bands, k·p interpolation between the k-points): 1.7 min on 4 vCPUs (Intel Xeon)."]}}